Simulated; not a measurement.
{"formula": "Ta2Ni", "space_group": "I4/mcm", "property": "surface energy and work function", "of": {"face": "(2 1 1)", "termination": "Ni, with Ta at 0.22 Å beneath it as cut"}, "method": {"name": "r²SCAN on a slab", "program": "dft", "known_error": "In our r²SCAN tests, work functions were 0.2 eV too low on average and up to 0.7 (37 faces of 16 crystals), and five elements' mean surface energies within 21% of measurement; compounds' are untested."}, "notes": ["The slab has no spin, so any moment that Ni would take up at the face is left out.", "The surface stress is rough: in our test on one face of a metal, it went from 0.8 to 1.9 N/m with the mesh and the thickness.", "The cut breaks 33.7 Ta–Ta (2.78 to 3.29 Å), 20.7 Ta–Ni (2.62 Å) and 2.6 Ni–Ni (2.42 Å) bonds per nm², for the two new faces together.", "The slab is bare and stoichiometric. A learned potential (PET-OMat) chose its cut and starting positions, from which r²SCAN relaxed it. A reconstruction may have been missed, and no other thickness was tried.", "The values leave out spin–orbit coupling."], "values": {"surface_energy_J_per_m2": 2.78, "work_function_eV": 4.45, "tensile_surface_stress_averaged_over_directions_N_per_m": 3.2, "outer_atoms_move_out_from_slab_middle_A": {"Ni": -0.07}}, "structure": {"cell": {"a": 6.19, "c": 4.84}, "sites": [["Ta", "8h", 0.1591, 0.6591, 0], ["Ni", "4a", 0, 0, 0.25]], "relaxed_in": "r²SCAN", "starting_structure": "a measured one from the Crystallography Open Database", "slab": {"atoms": 30, "thickness_A": 12.0, "surface_cell": {"a": 5.0, "b": 7.86, "gamma": 79.1}}}, "ground_state": {"method": "r²SCAN", "program": "dft", "energy_above_hull_meV_per_atom": 0, "magnetic_order": "none"}, "run_times": {"this_property": ["The learned potential PET-OMat, first guess at the structure, which DFT may not use (6 atoms): 9 s on 4 vCPUs (Intel Xeon).", "The learned potential PET-OMat, screening and relaxations of candidate slabs, 3 runs (at most 112 atoms): from 22 s (1 face) to 1.7 min (13 faces) on 16 vCPUs (Intel Xeon), summing to 2.5 min.", "r²SCAN relaxation in a fixed cell, 3 runs (cell with vacuum): from 4.2 min (24 atoms, 64 k-points, 4 steps) to 6.0 min (30 atoms, 40 k-points, 6 steps) on 16 vCPUs (Intel Xeon), summing to 16 min.", "r²SCAN single point, 3 runs (cell with vacuum): from 83 s (24 atoms, 121 k-points) to 1.9 min (24 atoms, 144 k-points) on 16 vCPUs (Intel Xeon), summing to 5.0 min.", "r²SCAN single point, 3 runs (6 atoms): from 46 s (2,160 k-points) to 66 s (2,079 k-points) on 4 vCPUs (AMD EPYC), summing to 2.6 min.", "Together these used 6.4 vCPU-hours.", "These runs were for 3 cuts of its faces together."]}}